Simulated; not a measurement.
{"formula": "Y4CoPd3", "space_group": "Pmm2", "property": "plasma frequency and Fermi velocity", "method": {"name": "r²SCAN", "program": "The DFT code and BoltzTraP2 26.3.1", "known_error": "In our tests on 28 metals, its plasma frequencies missed the measured ones by 13% in the median and were mostly too high, most of all in the magnets Fe and FeSn, at 1.7 and 2.6 times the measured."}, "notes": ["BoltzTraP2 interpolated the bands from 1890 irreducible k-points. The sums over the Fermi surface are at 300 K, without spin–orbit coupling. The plasma frequency is Drude's, unscreened. All electrons are taken to have one mean free path λ, which isn't calculated. Correlations that make electrons heavier are left out.", "These are the figures of the magnetic order that is given, and can change much with that order.", "The remaining notes are on the crystal's structure and ground state.", "r²SCAN puts the magnetic metals Cr, Fe and Co too low in energy beside many of their compounds, so one that has been made can seem unstable, most of all where that element is among its competing phases.", "r²SCAN can give a metal moments that are too large, or that the real one lacks, and can choose the wrong order."], "structure": {"cell": {"a": 3.735, "b": 4.505, "c": 10.394}, "sites": [["Y", "1a", 0, 0, 0], ["Y", "1b", 0, 0.5, 0.2696], ["Y", "1c", 0.5, 0, 0.4992], ["Y", "1d", 0.5, 0.5, 0.7839], ["Pd", "1a", 0, 0, 0.7191], ["Pd", "1b", 0, 0.5, 0.5517], ["Pd", "1c", 0.5, 0, 0.2176], ["Co", "1d", 0.5, 0.5, 0.058]], "relaxed_in": "r²SCAN", "starting_structure": "a guess, made by putting other elements into a known structure and scaling its cell"}, "values": {"plasma_frequency_eV": 3.18, "rms_fermi_velocity_1e5_m_per_s": 3.61, "resistivity_times_mean_free_path_1e-16_ohm_m2": 19.1, "lowest_plasma_frequency_eV": 1.31, "highest_plasma_frequency_eV": 4.01, "resistivity_times_mean_free_path_along_best_axis_1e-16_ohm_m2": 12.4, "resistivity_times_mean_free_path_along_worst_axis_1e-16_ohm_m2": 95.7}, "ground_state": {"method": "r²SCAN", "program": "dft", "energy_above_hull_meV_per_atom": 47, "magnetic_order": "antiferromagnetic"}, "notes_on_the_results": {"notes": ["The plasma frequency is 4.01 eV along b, 3.55 along a and 1.31 along c, with a root mean square of 3.18. On their own k-mesh, these sums have 0.65 states per eV and atom at the Fermi level.", "The resistivity times λ is 12.4 × 10⁻¹⁶ Ω m² along b, 15.3 along a and 95.7 along c, with a harmonic mean of 19.1."]}, "run_times": {"this_property": ["r²SCAN single point with band energies, 16 runs (16 atoms, 264 k-points, spin-polarised): from 61 s (bands at 54 k-points) to 3.8 min (bands at 320 k-points) on 16 vCPUs (AMD EPYC), summing to 32 min.", "BoltzTraP2, band interpolation and Boltzmann transport, 5 runs (16 atoms): from 6 s (20 bands, 54 irreducible k-points) to 33 s (24 bands, 1,890 irreducible k-points) on 4 vCPUs (AMD EPYC), summing to 67 s.", "Together these used 8.7 vCPU-hours."]}}